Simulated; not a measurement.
{"material": "amorphous Sb₁₅Ge₉Te₅₆S₂₀", "nominal_atomic_percent": {"Ge": 9.0, "S": 20.0, "Sb": 15.0, "Te": 56.0}, "how_its_cells_were_made": "A learned potential (a NEP) cooled 6 melts of about 100 atoms (starting temperature 1200 K) at 0.7 K/ps, under 0.3 GPa, and another, PET-MAD, annealed them. VASP, in r²SCAN+rVV10 without spin, then relaxed each glass's atoms and volume at 0 K. The melts were cooled under a load, which was chosen to bring six trial glasses near their measured densities. So fast a quench leaves more disorder than a real glass has, and the composition may really crystallise or unmix.", "cell": "Number 1 of 6. One cell's values scatter about the glass's.", "atoms_in_the_cell": {"Ge": 9, "S": 20, "Sb": 14, "Te": 55}, "structure": {"method": "A learned potential's quench, last relaxed in r²SCAN+rVV10 by our DFT code.", "cubic_cell_side_angstrom": 14.805, "positions_angstrom": {"Ge": [[13.39, 6.98, 13.91], [5.55, 6.8, 14.13], [6.81, 6.14, 2.68], [10.22, 6.06, 2.77], [12.05, 3.86, 0.67], [13.92, 10.3, 14.03], [11.84, 13.33, 6.64], [12.15, 11.72, 1.99], [8.69, 5.14, 14.61]], "S": [[7.33, 5.99, 13.01], [1.51, 7.05, 9.31], [0.32, 6.75, 12.55], [13.63, 5.45, 0.73], [10.75, 3.88, 2.52], [3.89, 5.37, 14.51], [8.49, 6.39, 4.17], [12.37, 11.47, 7.79], [13.38, 2.11, 1.0], [13.57, 12.24, 0.31], [13.13, 10.59, 3.69], [9.85, 6.87, 0.75], [0.39, 10.46, 9.29], [1.2, 10.23, 13.24], [13.71, 8.61, 0.63], [6.46, 1.44, 9.96], [11.96, 7.06, 3.65], [7.3, 4.34, 1.43], [1.75, 3.62, 1.89], [9.49, 2.9, 10.66]], "Sb": [[4.14, 3.57, 1.49], [11.01, 9.37, 4.1], [2.65, 9.45, 9.2], [0.51, 3.06, 14.54], [7.13, 11.71, 13.82], [14.02, 7.72, 9.73], [5.84, 10.09, 4.83], [1.93, 8.02, 14.15], [14.58, 10.8, 6.9], [1.17, 6.77, 6.29], [5.38, 13.57, 1.48], [8.29, 0.72, 11.41], [7.72, 3.39, 9.09], [6.44, 13.91, 6.2]], "Te": [[0.42, 1.15, 9.16], [2.71, 1.26, 11.38], [0.75, 7.36, 3.51], [2.3, 12.92, 11.48], [1.83, 3.35, 7.92], [5.02, 5.12, 10.23], [2.58, 4.08, 11.11], [2.8, 9.12, 6.4], [10.97, 14.79, 8.64], [14.21, 13.11, 10.95], [13.48, 8.08, 6.83], [13.34, 2.59, 11.82], [8.18, 9.71, 12.13], [11.27, 7.53, 12.52], [10.01, 2.31, 4.94], [3.39, 12.54, 8.89], [4.55, 5.54, 3.75], [10.56, 5.67, 7.96], [7.94, 10.33, 6.77], [7.1, 11.8, 2.99], [1.91, 11.07, 2.48], [6.82, 0.88, 3.96], [14.07, 4.31, 4.69], [10.64, 3.78, 13.31], [12.86, 5.05, 9.38], [4.64, 5.29, 7.52], [5.9, 2.93, 6.03], [10.22, 10.13, 1.46], [3.45, 11.85, 0.37], [6.45, 8.3, 1.25], [3.13, 8.49, 2.7], [3.76, 0.38, 3.17], [6.7, 12.05, 9.35], [4.21, 12.22, 5.73], [0.94, 13.93, 7.23], [4.26, 8.44, 12.57], [12.2, 3.39, 6.47], [11.3, 14.08, 2.86], [8.95, 0.34, 0.72], [8.89, 1.23, 7.23], [7.2, 1.84, 13.79], [9.27, 11.52, 10.35], [12.29, 10.09, 11.99], [8.78, 7.14, 9.73], [1.5, 2.72, 5.25], [12.98, 14.8, 12.71], [4.11, 1.04, 14.05], [13.75, 14.52, 5.35], [9.93, 12.8, 4.9], [1.34, 0.25, 14.49], [7.02, 7.76, 7.75], [9.62, 13.07, 13.85], [4.41, 0.87, 7.19], [5.91, 13.32, 11.79], [1.1, 14.5, 2.39]]}}, "density": {"method": "The volume that VASP's r²SCAN+rVV10 gave after the learned potential's quench.", "known_error": "It was about 4% under the measured density in 32 chalcogenide glasses and films.", "g_per_cm3": 5.13}, "thermal_conductivity": {"method": "Calculated by the harmonic theory of Allen and Feldman, in r²SCAN+rVV10 without spin, by our plane-wave PAW DFT code. That relaxed the cell's atoms again at its volume, to 0.003 eV/Å, and found its force constants by perturbation theory, at 300 eV and Γ. They were interpolated to 4×4×4 wavevectors, with the long-ranged forces of the Born charges. A mode's diffusivity sums its couplings to the others by the heat flux, and we gave that sum's delta function a Gaussian's standard deviation of 0.33 meV, which is four spacings of the lower half of the modes. The modes have Bose–Einstein statistics, and the structure is frozen at every temperature. Anharmonicity, the long free paths of sound waves, any electrons' heat and a film's interfaces are left out.", "known_error": "It usually reads low, and it failed its check on changes. For about 35 chalcogenide glasses and films at room temperature, it gave a median of about 0.75 of the measured value, and 0.6 to 1.15 for eight in ten. Most bulk selenides read about 0.7, as did Ge₂Sb₂Te₅, the best-measured film, while one laboratory's films and two Te-rich glasses mostly read high. It followed the changes among bulk Ge–Ga–Se glasses, but among like tellurides it did worse than assuming none. Other temperatures are unchecked, and many such glasses soften or crystallise below 600 K.", "at_300_k_w_per_m_k": 0.134, "along_x_y_and_z_at_300_k_w_per_m_k": [0.152, 0.13, 0.121], "by_temperature_w_per_m_k": {"100 K": 0.125, "150 K": 0.13, "200 K": 0.132, "250 K": 0.133, "300 K": 0.134, "400 K": 0.135, "500 K": 0.135, "600 K": 0.135}}, "dielectric_response": {"method": "Perturbation theory in r²SCAN+rVV10 by our DFT code, on one shifted k-point, with the ions' part from the harmonic modes at Γ. One soft mode can dominate that part in a cell.", "known_error": "These weren't checked against measurements, and defect levels in a quenched cell's gap can inflate them. In 99 chalcogenide cells the electronic constant was a median 6% above that of a method in VASP, and the static one 9%. In this cell, the program warned that the k-points may be too few for this response.", "electronic_dielectric_constant": 14.2, "static_dielectric_constant": 30.9, "mean_born_charges_e": {"Ge": 2.74, "S": -2.18, "Sb": 3.07, "Te": -0.44}}, "run_times": ["r²SCAN+rVV10 relaxation, perturbation theory with a field and Allen–Feldman sums in our DFT code (98 atoms): 1,081 s on 16 vCPUs (AMD EPYC)."]}